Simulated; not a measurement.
{"formula": "Cd4SeS3", "space_group": "R3m", "property": "point defect", "of": {"defect": "interstitial H"}, "method": {"name": "DD-RSH-CAM supercell at one k-point, with the atoms held where r²SCAN+rVV10 left them after a search in PBEsol, and corrected for its size", "program": "VASP 6.6.1, with our DFT code for the band gap and the permittivities, and pydefect 0.10.1 for the correction", "known_error": "Hydrogen's levels were 0.13 eV from measured ones on average in eight semiconductors."}, "notes": ["Charges from +1 to −1 were calculated, in a supercell of 56 atoms whose images lie 11.1 Å apart. There, at one mean-value k-point, away from Γ, VASP relaxed twelve defect structures with PBEsol, and then, with r²SCAN+rVV10, the best at each charge that the defect held. A relaxation stops, often at its first step in the second functional, once it is predicted to gain under 4 meV more in the first or 8 meV in the second, and that gain is counted. One that runs out of steps may have up to 50 meV left. The size correction (after Kumagai and Oba) uses a static permittivity of 9.2.", "Only its likeliest places were calculated, so a lower one may have been missed. Only the nearest neighbours are listed, so longer bonds may be left out.", "The remaining notes are on the crystal's structure and ground state.", "The gap in r²SCAN+rVV10 is typically 20 to 30% too narrow, by our tests."], "caution": "Some of these results are doubtful; see the notes after them.", "values": {"host_band_gap_eV": 2.22, "stable_charges": [1, 0, -1], "transition_levels": [{"charges": "+1/0", "above_valence_band_eV": 2.2, "below_conduction_band_eV": 0.02, "kind": "shallow donor"}, {"charges": "0/-1", "above_valence_band_eV": 2.21, "below_conduction_band_eV": 0.02}]}, "structure": {"cell": {"a": 4.179, "c": 40.993}, "sites": [["Cd", "3a", 0, 0, 0], ["Cd", "3a", 0, 0, 0.2447], ["Cd", "3a", 0, 0, 0.4964], ["Cd", "3a", 0, 0, 0.7481], ["Se", "3a", 0, 0, 0.3091], ["S", "3a", 0, 0, 0.0617], ["S", "3a", 0, 0, 0.5582], ["S", "3a", 0, 0, 0.8099]], "relaxed_in": "r²SCAN+rVV10", "starting_structure": "a calculated one from the Alexandria database"}, "ground_state": {"method": "r²SCAN+rVV10", "program": "our DFT code", "energy_above_hull_meV_per_atom": 7, "magnetic_order": "none"}, "notes_on_the_results": {"notes": ["VASP then ran DD-RSH-CAM on three of the defect's structures and on the perfect cell, with the atoms held. Those are the states that were stable in r²SCAN or might become so, and the hybrid hasn't tested any other charge. The valence-band top is the perfect cell's highest level, moved by r²SCAN's step from its k-point to the true top, and the gap of 2.2 eV is DD-RSH-CAM's by our DFT code. DD-RSH-CAM's share of exact exchange falls from 100% at short range to 17% at long range, which is the inverse of the crystal's electronic permittivity, and is half way between at 0.4 Å.", "As the Fermi level rises through the gap, the defect's charge goes from +1 to 0, then −1. (+1/0) is shallow: no deeper state of its electron was found, and a hydrogen-like model with a calculated band mass of 0.15 free-electron masses binds it by roughly 0.024 eV. (0/−1) lies 2.21 eV above the valence-band top and 0.02 eV below the conduction-band bottom.", "Counting from the valence-band top, the study from r²SCAN+rVV10's energies, in HSE06's gap of 1.7 eV, has (+1/−1) at 1.60 eV. That puts (+1/−1) 0.11 eV below HSE06's conduction-band bottom.", "At a charge of +1, it has 1 S at 1.33 Å. At a charge of −1, it has 4 Cd at 2.11 to 2.42 Å.", "A shallow level's depth isn't the hybrid's own, since the model takes its mass and permittivity from the study in r²SCAN. The level (0/−1) lies so near the conduction-band bottom that the charge −1 may not be stable.", "The remaining notes are on the crystal's structure and ground state.", "Another structure of this formula, one from Alexandria in space group Pmn2_1, lies 5 meV per atom below the crystal."]}, "run_times": {"this_property": ["Our DFT code, r²SCAN DFPT permittivity and Born charges with their ground state (8 atoms, 128 k-points, 432-point k-mesh for the density and further k-points of its own for the field's response): 58 s on 16 vCPUs (AMD EPYC).", "Our DFT code, RPA@r²SCAN dielectric matrix at one q-point with its ground state (8 atoms, 4 k-points, 862 empty bands, 150 eV screening cutoff): 16 s on 16 vCPUs (AMD EPYC).", "Our DFT code, DD-RSH-CAM single point (8 atoms, 100 k-points): 56 s on 16 vCPUs (AMD EPYC).", "Our DFT code, r²SCAN single point, 2 runs (8 atoms): 6 s (64 k-points) and 13 s (196 k-points) on 4 vCPUs (AMD EPYC).", "Our DFT code, r²SCAN single point with band energies, 3 runs (8 atoms): from 8 s (64 k-points, bands at 7 k-points) to 15 s (64 k-points, bands at 41 k-points) on 4 vCPUs (AMD EPYC), summing to 33 s.", "Our DFT code, HSE06 single point (8 atoms, 100 k-points): 40 s on 16 vCPUs (AMD EPYC).", "Our DFT code, r²SCAN DFPT Γ-point phonons, permittivity and Born charges with their ground state (8 atoms, 128 k-points, 432-point k-mesh for the density and further k-points of its own for the field's response): 83 s on 16 vCPUs (AMD EPYC).", "pydefect, finite-size charge corrections, 14 runs: 2 to 3 s each on 4 vCPUs, summing to 29 s.", "Its runs, timed or not, include those on the perfect crystal, and the semilocal search for the defect's structures."]}}